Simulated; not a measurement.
{"material": "Ga(010) on W₂C(101) (ζ-Fe₂N structure)", "family": "metal films on conducting carbides and nitrides", "design": {"metal": "Ga(010)", "substrate": "W2C(101)"}, "interface": "Ga(010) on W₂C(101) (ζ-Fe₂N structure)", "metal_structure": "α-gallium", "model": "A clean film on a clean face, at 0 K. It is strained to a common cell with at least six of its atoms to a layer, and never to a smaller one or a multiple of that, even where the two lattices match, so it usually meets the face at many different sites. The work of adhesion is the work to part them, or twice the metal's surface energy if that is less. The contact angle follows from it by the Young–Dupré equation.", "method": "r²SCAN+rVV10 with PAW at 450 eV, in the DFT code. The learned potential PET-MAD searched for the face's reconstruction and the film's placing, and DFT relaxed the lowest that it found, with the ceramic's lower half held and the film's outer layers rigid. There is no dipole correction. Each material's crystal and surface energy, and an insulator's band edges, were calculated once beforehand, and aren't among this design's timed runs.", "check_against_measurements": {"summary": "The work of adhesion was compared with published wetting, mostly read at second hand (Samsonov 1980, Xiao 1996, Nicholas 1998, Frage 2002, and others). Nearly all is of liquid drops, whose works were divided by 0.78, the median ratio of the liquids' measured tensions to the calculated surface energies. Only six pairs on these crystals were scored, too few for a verdict. Changes between Ag, Cu, Co and Ni on TiN were 0.89 J/m² off, against 1.68 for predicting none. The one change of substrate was 2.7 J/m² off, against a single doubtful angle for Co on ZrN, so the least change is supported only for a change of metal. On TiN and TiC, Ag, Cu, Co and Sn came out 0.5 to 1.2 J/m² too high. Pairs that reacted in the laboratory or were disputed were left out, though some are allowed here, such as Co on TiC. The angle was not scored, and the height is unchecked. Those six are all on the rock salt structure. Two that were found later, Cu on Mo₂C and Ag on Ti₂SnC, were missed by 0.1 and 0.2 J/m². The second was calculated to wet fully, so its value is just twice silver's surface energy. The other structures are unchecked, as are films of Sb, Bi and compounds.", "properties": {"work of adhesion": {"bar": "missed, with an error in a change of 1.30 J/m² where at most 0.45 was allowed, on 4 independent changes where 8 were needed", "least_change_taken_as_resolved": "1.5 J/m²"}}}, "known_limit": "The work to part is the strained film's, while the metal's surface energy is the unstrained one. The contact angle, the cap on the work of adhesion and any interface energy therefore mix the two, and may be biased where the strain changes the film's area by over 5%, as it does in this cell. The size of that bias wasn't calculated.", "warnings": ["To fit the cell, the film is strained by over 7% in one direction, far more than a thick film would hold. The work to part is that strained film's, while the metal's surface energy, which sets the contact angle and caps the work of adhesion, is the unstrained one."], "caution": "Some of these results are doubtful; see the notes after them.", "work_of_adhesion_J_per_m2": 2.64, "work_to_part_J_per_m2": 3.07, "work_to_part_before_sides_relax_J_per_m2": 3.78, "work_to_part_by_PET_MAD_J_per_m2": 2.64, "given_back_as_sides_relax_J_per_m2": {"film": 0.26, "ceramic": 0.44}, "contact_angle_degrees": 0, "metal_surface_energy_J_per_m2": 1.32, "ceramic_surface_energy_mean_of_both_faces_J_per_m2": 3.32, "first_layer_above_highest_ceramic_atom_angstrom": 1.63, "first_layer_to_nearest_ceramic_atom": {"Ga–W": {"least_angstrom": 2.59, "mean_angstrom": 2.68, "film_atoms": 14, "film_atoms_near_the_least": 14, "near_means_within_angstrom": 0.35}, "Ga–C": {"least_angstrom": 2.09, "mean_angstrom": 2.86, "film_atoms": 14, "film_atoms_near_the_least": 2, "near_means_within_angstrom": 0.35}}, "in_the_top_angstrom_of_a_cell_of_the_bare_face": "2 C and 4 W", "area_angstrom2": 127.6, "film_principal_strains": [-0.0093, -0.0816], "angle_as_laid_between_film_shortest_in_plane_bond_and_face_shortest_repeat_degrees": 41.9, "k_mesh": [3, 2, 1], "crystals": ["W₂C is indexed in Pbcn, with a = 4.710 Å, b = 6.064 Å, c = 5.195 Å, as DFT relaxed it. It started from the Materials Project's entry mp-2034, which PET-MAD relaxed first.", "Ga is indexed in Cmce, with a = 4.461 Å, b = 7.564 Å, c = 4.491 Å, as DFT relaxed it."], "structure_relaxed_by_PET_MAD": {"cell_angstrom": [[-7.013, 6.064, 0.0], [-7.013, -12.129, 0.0], [0.0, 0.0, 31.518]], "elements": ["W", "W", "W", "W", "W", "W", "C", "C", "C", "C", "C", "C", "W", "W", "W", "W", "W", "W", "W", "W", "W", "W", "W", "W", "C", "C", "C", "C", "C", "C", "W", "W", "W", "W", "W", "W", "W", "W", "W", "W", "W", "W", "C", "C", "C", "C", "C", "C", "W", "W", "W", "W", "W", "W", "W", "W", "W", "W", "W", "W", "C", "C", "C", "C", "C", "C", "W", "W", "W", "W", "W", "W", "W", "W", "W", "W", "W", "W", "C", "C", "C", "C", "C", "C", "W", "W", "W", "W", "W", "W", "W", "W", "W", "W", "W", "W", "C", "C", "C", "C", "C", "C", "W", "W", "W", "W", "W", "W", "Ga", "Ga", "Ga", "Ga", "Ga", "Ga", "Ga", "Ga", "Ga", "Ga", "Ga", "Ga", "Ga", "Ga", "Ga", "Ga", "Ga", "Ga", "Ga", "Ga", "Ga", "Ga", "Ga", "Ga", "Ga", "Ga", "Ga", "Ga", "Ga", "Ga", "Ga", "Ga", "Ga", "Ga", "Ga", "Ga", "Ga", "Ga", "Ga", "Ga", "Ga", "Ga", "Ga", "Ga", "Ga", "Ga", "Ga", "Ga", "Ga", "Ga", "Ga", "Ga", "Ga", "Ga", "Ga", "Ga", "Ga", "Ga", "Ga", "Ga", "Ga", "Ga", "Ga", "Ga", "Ga", "Ga", "Ga", "Ga", "Ga", "Ga", "Ga", "Ga", "Ga", "Ga", "Ga", "Ga", "Ga", "Ga", "Ga", "Ga", "Ga", "Ga", "Ga", "Ga"], "positions_angstrom": [[-6.372, -9.861, 5.741], [-6.372, 2.267, 5.741], [-6.372, -3.797, 5.741], [-6.339, -6.83, 5.764], [-6.339, 5.299, 5.764], [-6.339, -0.765, 5.764], [-8.369, -0.767, 5.712], [-8.369, -6.831, 5.712], [-1.356, -0.767, 5.712], [-4.879, -8.351, 5.5], [-4.879, 3.778, 5.5], [-4.879, -2.286, 5.5], [-10.357, -0.906, 6.175], [-10.357, -6.97, 6.175], [-3.344, -0.906, 6.175], [-10.374, -3.673, 6.168], [-3.362, 2.391, 6.168], [-3.362, -3.673, 6.168], [-8.213, -2.298, 7.194], [-8.213, -8.362, 7.194], [-8.213, 3.766, 7.194], [-8.21, -5.322, 7.227], [-1.197, 0.742, 7.227], [-8.21, 0.742, 7.227], [-10.305, -5.315, 7.456], [-3.292, 0.749, 7.456], [-3.292, -5.315, 7.456], [-8.389, -9.886, 5.686], [-8.389, 2.243, 5.686], [-8.389, -3.821, 5.686], [-12.389, -5.303, 7.699], [-5.376, 0.762, 7.699], [-5.376, -5.303, 7.699], [-5.358, -8.379, 7.8], [-5.358, 3.75, 7.8], [-5.358, -2.315, 7.8], [-10.128, -3.803, 8.934], [-3.115, 2.262, 8.934], [-3.115, -3.803, 8.934], [-10.125, -0.756, 8.939], [-10.125, -6.82, 8.939], [-3.112, -0.756, 8.939], [-8.67, -2.296, 9.224], [-8.67, -8.361, 9.224], [-1.658, -2.296, 9.224], [-5.175, -6.798, 9.216], [-12.188, -6.798, 9.216], [-5.175, -0.734, 9.216], [-7.24, -0.745, 9.477], [-7.24, -6.809, 9.477], [-7.24, 5.319, 9.477], [-7.198, -3.777, 9.523], [-7.198, -9.842, 9.523], [-7.198, 2.287, 9.523], [-5.064, -8.38, 10.629], [-5.054, 3.764, 10.672], [-5.063, -2.291, 10.678], [-12.014, -5.345, 10.727], [-4.991, 0.726, 10.74], [-4.993, -5.329, 10.725], [-7.093, -5.323, 10.955], [-7.099, -11.394, 10.956], [-7.094, 0.728, 10.952], [-10.605, -3.78, 10.995], [-3.602, 2.289, 11.039], [-3.601, -3.765, 11.027], [-9.184, -5.318, 11.25], [-2.175, 0.754, 11.249], [-9.185, 0.758, 11.241], [-9.126, -2.297, 11.288], [-9.14, -8.358, 11.279], [-2.134, -2.274, 11.272], [-6.976, -9.847, 12.398], [-6.969, 2.292, 12.359], [-7.002, -3.754, 12.382], [-6.936, -6.826, 12.446], [-6.92, 5.35, 12.511], [-6.942, -0.747, 12.487], [-9.034, -0.774, 12.74], [-9.031, -6.822, 12.73], [-2.015, -0.718, 12.737], [-5.513, -8.364, 12.704], [-5.519, 3.773, 12.76], [-5.539, -2.268, 12.792], [-4.116, -6.808, 12.884], [-11.123, -6.809, 12.988], [-4.107, -0.723, 12.99], [-11.069, -3.795, 13.034], [-4.016, 2.3, 13.134], [-4.042, -3.722, 13.106], [-8.895, -2.358, 14.176], [-8.784, -8.419, 14.078], [-1.789, -2.356, 14.025], [-8.928, -5.28, 14.13], [-1.894, 0.815, 14.194], [-8.93, 0.798, 14.1], [-7.449, -3.852, 14.513], [-7.416, -9.891, 14.615], [-7.464, 2.23, 14.512], [-10.917, -5.395, 14.552], [-3.911, 0.72, 14.579], [-3.915, -5.303, 14.47], [-12.963, -5.319, 14.596], [-5.958, 0.771, 14.574], [-5.948, -5.35, 14.534], [-6.002, -8.363, 14.741], [-6.043, 3.732, 14.779], [-6.059, -2.338, 14.831], [-12.814, 1.675, 16.971], [-10.894, -3.649, 15.853], [-10.633, -8.434, 15.94], [-12.156, -12.63, 16.801], [-13.626, -2.846, 17.286], [-14.867, -6.931, 16.015], [-14.829, -12.715, 15.992], [-8.245, -3.118, 16.756], [-10.889, -0.808, 15.865], [-12.41, -6.639, 16.878], [-13.16, -10.081, 16.97], [-7.761, -6.74, 16.051], [-16.625, -5.323, 16.807], [-17.63, -8.626, 15.858], [-13.223, -0.631, 18.58], [-10.317, -6.586, 18.347], [-11.28, -10.532, 18.512], [-12.379, -14.55, 18.547], [-14.176, -5.2, 18.387], [-15.598, -10.286, 18.27], [-9.878, -1.837, 18.407], [-8.236, -5.115, 18.323], [-11.402, -4.131, 18.327], [-14.044, -8.13, 18.476], [-14.47, -12.843, 18.488], [-16.11, -2.998, 18.223], [-16.797, -7.712, 18.29], [-10.846, 0.553, 18.247], [-7.959, -4.452, 20.812], [-11.966, -3.586, 20.812], [-12.968, -7.918, 20.812], [-13.97, -12.249, 20.812], [-8.961, -8.784, 20.812], [-16.975, -7.051, 20.812], [-10.964, 0.746, 20.812], [-12.638, 2.608, 20.812], [-9.632, -2.59, 20.812], [-10.634, -6.922, 20.812], [-11.636, -11.253, 20.812], [-13.639, -1.724, 20.812], [-14.641, -6.055, 20.812], [-15.643, -10.387, 20.812], [-8.46, -6.618, 22.236], [-12.467, -5.752, 22.236], [-13.469, -10.084, 22.236], [-7.458, -2.286, 22.236], [-16.474, -4.886, 22.236], [-17.476, -9.217, 22.236], [-11.465, -1.42, 22.236], [-13.138, 0.442, 22.236], [-10.133, -4.756, 22.236], [-11.135, -9.087, 22.236], [-12.137, -13.419, 22.236], [-14.14, -3.889, 22.236], [-15.142, -8.221, 22.236], [-9.131, -0.424, 22.236], [-12.968, 1.179, 24.594], [-9.963, -4.019, 24.594], [-10.965, -8.351, 24.594], [-11.966, -12.682, 24.594], [-13.97, -3.153, 24.594], [-14.972, -7.484, 24.594], [-15.974, -11.816, 24.594], [-7.629, -3.023, 24.594], [-11.636, -2.157, 24.594], [-12.638, -6.488, 24.594], [-13.639, -10.82, 24.594], [-8.63, -7.355, 24.594], [-16.645, -5.622, 24.594], [-17.647, -9.954, 24.594], [-13.469, -0.987, 26.018], [-10.464, -6.185, 26.018], [-11.466, -10.517, 26.018], [-12.467, -14.848, 26.018], [-14.471, -5.319, 26.018], [-15.473, -9.65, 26.018], [-9.462, -1.853, 26.018], [-8.13, -5.189, 26.018], [-12.137, -4.322, 26.018], [-13.138, -8.654, 26.018], [-14.14, -12.986, 26.018], [-16.144, -3.456, 26.018], [-17.146, -7.788, 26.018], [-11.135, 0.009, 26.018]]}, "structure_relaxed_by_DFT": {"cell_angstrom": [[-7.013, 6.064, 0.0], [-7.013, -12.129, 0.0], [0.0, 0.0, 31.518]], "elements": ["W", "W", "W", "W", "W", "W", "C", "C", "C", "C", "C", "C", "W", "W", "W", "W", "W", "W", "W", "W", "W", "W", "W", "W", "C", "C", "C", "C", "C", "C", "W", "W", "W", "W", "W", "W", "W", "W", "W", "W", "W", "W", "C", "C", "C", "C", "C", "C", "W", "W", "W", "W", "W", "W", "W", "W", "W", "W", "W", "W", "C", "C", "C", "C", "C", "C", "W", "W", "W", "W", "W", "W", "W", "W", "W", "W", "W", "W", "C", "C", "C", "C", "C", "C", "W", "W", "W", "W", "W", "W", "W", "W", "W", "W", "W", "W", "C", "C", "C", "C", "C", "C", "W", "W", "W", "W", "W", "W", "Ga", "Ga", "Ga", "Ga", "Ga", "Ga", "Ga", "Ga", "Ga", "Ga", "Ga", "Ga", "Ga", "Ga", "Ga", "Ga", "Ga", "Ga", "Ga", "Ga", "Ga", "Ga", "Ga", "Ga", "Ga", "Ga", "Ga", "Ga", "Ga", "Ga", "Ga", "Ga", "Ga", "Ga", "Ga", "Ga", "Ga", "Ga", "Ga", "Ga", "Ga", "Ga", "Ga", "Ga", "Ga", "Ga", "Ga", "Ga", "Ga", "Ga", "Ga", "Ga", "Ga", "Ga", "Ga", "Ga", "Ga", "Ga", "Ga", "Ga", "Ga", "Ga", "Ga", "Ga", "Ga", "Ga", "Ga", "Ga", "Ga", "Ga", "Ga", "Ga", "Ga", "Ga", "Ga", "Ga", "Ga", "Ga", "Ga", "Ga", "Ga", "Ga", "Ga", "Ga"], "positions_angstrom": [[-6.372, -9.861, 5.741], [-6.372, 2.267, 5.741], [-6.372, -3.797, 5.741], [-6.339, -6.83, 5.764], [-6.339, 5.299, 5.764], [-6.339, -0.765, 5.764], [-8.369, -0.767, 5.712], [-8.369, -6.831, 5.712], [-1.356, -0.767, 5.712], [-4.879, -8.351, 5.5], [-4.879, 3.778, 5.5], [-4.879, -2.286, 5.5], [-10.357, -0.906, 6.175], [-10.357, -6.97, 6.175], [-3.344, -0.906, 6.175], [-10.374, -3.673, 6.168], [-3.362, 2.391, 6.168], [-3.362, -3.673, 6.168], [-8.213, -2.298, 7.194], [-8.213, -8.362, 7.194], [-8.213, 3.766, 7.194], [-8.21, -5.322, 7.227], [-1.197, 0.742, 7.227], [-8.21, 0.742, 7.227], [-10.305, -5.315, 7.456], [-3.292, 0.749, 7.456], [-3.292, -5.315, 7.456], [-8.389, -9.886, 5.686], [-8.389, 2.243, 5.686], [-8.389, -3.821, 5.686], [-12.389, -5.303, 7.699], [-5.376, 0.762, 7.699], [-5.376, -5.303, 7.699], [-5.358, -8.379, 7.8], [-5.358, 3.75, 7.8], [-5.358, -2.315, 7.8], [-10.128, -3.803, 8.934], [-3.115, 2.262, 8.934], [-3.115, -3.803, 8.934], [-10.125, -0.756, 8.939], [-10.125, -6.82, 8.939], [-3.112, -0.756, 8.939], [-8.67, -2.296, 9.224], [-8.67, -8.361, 9.224], [-1.658, -2.296, 9.224], [-5.175, -6.798, 9.216], [-12.188, -6.798, 9.216], [-5.175, -0.734, 9.216], [-7.24, -0.745, 9.477], [-7.24, -6.809, 9.477], [-7.24, 5.319, 9.477], [-7.198, -3.777, 9.523], [-7.198, -9.842, 9.523], [-7.198, 2.287, 9.523], [-5.041, -8.376, 10.636], [-5.03, 3.772, 10.675], [-5.038, -2.294, 10.671], [-12.006, -5.341, 10.732], [-4.978, 0.722, 10.747], [-4.983, -5.336, 10.733], [-7.083, -5.312, 10.945], [-7.086, -11.382, 10.947], [-7.076, 0.743, 10.949], [-10.592, -3.779, 10.998], [-3.581, 2.294, 11.039], [-3.58, -3.77, 11.032], [-9.172, -5.315, 11.244], [-2.158, 0.756, 11.24], [-9.162, 0.75, 11.233], [-9.135, -2.268, 11.268], [-9.14, -8.326, 11.269], [-2.131, -2.26, 11.27], [-6.982, -9.818, 12.388], [-6.986, 2.336, 12.353], [-7.007, -3.72, 12.352], [-6.94, -6.802, 12.424], [-6.928, 5.361, 12.47], [-6.94, -0.729, 12.462], [-9.016, -0.743, 12.725], [-9.022, -6.796, 12.723], [-2.001, -0.702, 12.722], [-5.521, -8.343, 12.691], [-5.521, 3.8, 12.746], [-5.526, -2.255, 12.753], [-4.102, -6.787, 12.893], [-11.126, -6.768, 12.97], [-4.103, -0.698, 12.956], [-11.066, -3.772, 13.018], [-4.005, 2.354, 13.101], [-4.038, -3.708, 13.073], [-8.912, -2.343, 14.13], [-8.824, -8.391, 14.068], [-1.819, -2.329, 14.041], [-8.938, -5.25, 14.111], [-1.883, 0.833, 14.155], [-8.921, 0.837, 14.084], [-7.449, -3.825, 14.427], [-7.42, -9.852, 14.577], [-7.47, 2.266, 14.488], [-10.908, -5.378, 14.56], [-3.902, 0.735, 14.539], [-3.904, -5.3, 14.472], [-12.949, -5.271, 14.535], [-5.938, 0.805, 14.495], [-5.951, -5.317, 14.477], [-6.005, -8.325, 14.712], [-6.058, 3.748, 14.753], [-6.057, -2.345, 14.764], [-12.896, 1.68, 16.917], [-10.894, -3.572, 15.818], [-10.662, -8.417, 15.94], [-12.183, -12.633, 16.728], [-13.642, -2.825, 17.26], [-14.899, -6.891, 16.021], [-14.819, -12.727, 15.93], [-8.299, -3.094, 16.71], [-10.976, -0.788, 15.865], [-12.414, -6.569, 16.827], [-13.257, -10.145, 16.909], [-7.749, -6.711, 16.01], [-16.711, -5.248, 16.736], [-17.674, -8.689, 15.86], [-13.303, -0.56, 18.546], [-10.323, -6.676, 18.275], [-11.365, -10.485, 18.478], [-12.184, -14.621, 18.461], [-14.273, -5.161, 18.348], [-15.638, -10.352, 18.189], [-9.792, -1.82, 18.362], [-8.34, -5.067, 18.28], [-11.528, -4.184, 18.27], [-14.015, -8.161, 18.375], [-14.285, -12.817, 18.406], [-16.107, -3.041, 18.216], [-16.707, -7.645, 18.259], [-10.883, 0.556, 18.194], [-7.952, -4.452, 20.776], [-11.96, -3.586, 20.776], [-12.961, -7.918, 20.776], [-13.963, -12.25, 20.776], [-8.954, -8.784, 20.776], [-16.969, -7.052, 20.776], [-10.958, 0.746, 20.776], [-12.631, 2.608, 20.776], [-9.626, -2.59, 20.776], [-10.627, -6.922, 20.776], [-11.629, -11.253, 20.776], [-13.633, -1.724, 20.776], [-14.634, -6.055, 20.776], [-15.636, -10.387, 20.776], [-8.453, -6.618, 22.201], [-12.46, -5.752, 22.201], [-13.462, -10.084, 22.201], [-7.452, -2.287, 22.201], [-16.468, -4.886, 22.201], [-17.47, -9.217, 22.201], [-11.459, -1.42, 22.201], [-13.132, 0.442, 22.201], [-10.126, -4.756, 22.201], [-11.128, -9.088, 22.201], [-12.13, -13.419, 22.201], [-14.134, -3.89, 22.201], [-15.135, -8.221, 22.201], [-9.125, -0.424, 22.201], [-12.962, 1.179, 24.558], [-9.956, -4.019, 24.558], [-10.958, -8.351, 24.558], [-11.96, -12.683, 24.558], [-13.963, -3.153, 24.558], [-14.965, -7.485, 24.558], [-15.967, -11.816, 24.558], [-7.622, -3.023, 24.558], [-11.629, -2.157, 24.558], [-12.631, -6.489, 24.558], [-13.633, -10.82, 24.558], [-8.624, -7.355, 24.558], [-16.638, -5.622, 24.558], [-17.64, -9.954, 24.558], [-13.462, -0.987, 25.982], [-10.457, -6.185, 25.982], [-11.459, -10.517, 25.982], [-12.461, -14.849, 25.982], [-14.464, -5.319, 25.982], [-15.466, -9.65, 25.982], [-9.455, -1.854, 25.982], [-8.123, -5.189, 25.982], [-12.13, -4.323, 25.982], [-13.132, -8.654, 25.982], [-14.134, -12.986, 25.982], [-16.137, -3.456, 25.982], [-17.139, -7.788, 25.982], [-11.128, 0.009, 25.982]]}, "work_of_adhesion_is_capped": "The calculated work to part is larger than the metal's own work of cohesion, so the work of adhesion is the latter. The work to part is the interface's, and a margin of under about 0.1 J/m² doesn't settle which would break first.", "notes_on_the_results": {"warnings": ["The first layer's atoms have moved sideways against one another by 0.8 Å in rms, so that layer has turned or rearranged under the rest of the film, and the results are for that structure. In PET-MAD this placing takes 2.64 J/m² to part, against a median of 2.60 for all 16.", "Ga(010) is a costly face of α-Ga (1.32 J/m², against 0.75 for (100) by the same method), so it overstates how strongly gallium can hold."]}, "run_times": ["search of a film's placings with PET-MAD (192 atoms): 259 s on 16 vCPUs (AMD EPYC).", "r²SCAN+rVV10 relaxation of a slab, 5 runs (84 to 192 atoms): 34 to 1,752 s each on 16 vCPUs (AMD EPYC, Intel Xeon)."]}